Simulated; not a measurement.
{"molecule": "[AlMe2(OiPr)]2", "what": "How isopropoxodimethylaluminium dimer ionises, takes up an electron and breaks into ions, in the gas", "formula": "C10H26Al2O2", "ligands": {"Me": "methyl", "OiPr": "isopropoxo"}, "about": "Each species is calculated as one molecule in vacuum, in its lowest form found. Molecules are chosen to fill series, and some have never been made.", "series": ["The ions of the dimer of AlMe2X, in the gas", "Ions by the loss of a monomer from the dimer of AlMe2X, in the gas"], "method": {"program": "PySCF 2.15.1, with density fitting. Our own code converges most of its orbitals, by direct minimisation, moves the atoms, and does some of its sums in a faster order.", "structures": "Relaxed in ωB97X-D3(BJ) and def2-TZVP (def2-SVP on C and H past 12 atoms), with core potentials beyond Kr, and with diffuse s and p functions for an anion. Differences of its forces gave the harmonic vibrations. Hirshfeld's charges and spins rest on spherical, spin-restricted Hartree–Fock atoms in their ground configurations, with fractional fillings.", "search": "A neutral's shapes, conformers and spins were searched with the learned potential OrbMol-v2, and then with DFT. Each ion was relaxed in its likely spins, first in def2-SVP, from the neutral's structure, from forms that the potential proposed and, with up to 8 atoms, from stretched and bent ones. It's the lowest form that any start reached, even if its bonds changed. Other isomers weren't searched for, and may lie lower.", "energies": "Differences of single points on those structures, with all electrons and scalar relativity (X2C), in x2c-TZVPPall with diffuse s, p and d functions (on H, x2c-TZVPall with a diffuse s). Each electronic state is the lowest found in ωB97X-D3(BJ), and the other methods start from it. Open shells are unrestricted, and so is a singlet where that was found to lower it. The main method is ωB97M-V, whose VV10 term is added after convergence, and B2GP-PLYP is a double hybrid. Each species has the spin that is lowest in ωB97M-V, unless all three other functionals put another lower. PBE0, and r²SCAN more so, tend to spread a hole or an extra electron too widely, which makes such ions too stable. An anion counts only if it holds its electron, in ωB97M-V and at its own structure, since the energy of one that doesn't depends on the basis.", "shared_terms": "Every method's value includes the same spin–orbit shift, from two-component X2C with Boettger's screening, in a split-valence basis, with 30% exact and 70% non-collinear Slater exchange, whose spin part is scaled where a transition metal's spin would otherwise change. In tests that scaling itself lowered a state by up to 0.14 eV (2% of an ionisation energy), and which states had it isn't recorded. The shift can also miss much of a degenerate level's lowering, which matters most in small radicals of heavy metals. Adiabatic values and thresholds are for 0 K, with the same unscaled zero-point energies. Vertical ones have none. An affinity is positive where the anion lies below the neutral.", "neutrals_whose_search_was_refined_in_PBE0-D3(BJ)_in_dft": ["[AlMe2(OiPr)]2", "AlMe2(OiPr)"]}, "checks_against_measurements": ["On 58 measured vertical ionisation energies of main-group molecules (all closed-shell, and mostly halides, hydrides and organics), ωB97M-V is off by a mean of 0.14 eV (1.3%), which passes the limit of 3% that was set beforehand, as do its trends. It had no case like this one, so this counts as unchecked.", "On 34 measured adiabatic ionisation energies of main-group molecules (mostly small hydrides, halides and alkyls, and none of Ga, In, Sn or Zn), ωB97M-V is off by a mean of 0.16 eV (1.6%), which passes the limit of 3% that was set beforehand, as do its trends. It had no case like this one, so this counts as unchecked.", "On 16 measured thresholds of dissociative ionisation (of halomethanes, three hydrides and three carbonyls), ωB97M-V is off by a mean of 0.25 eV (2.1%), which passes the limit of 3% that was set beforehand, as do its trends. It had no case like this one, so this counts as unchecked.", "Vertical affinities and the other thresholds have no check of their own."], "check_of_the_search": "120 of these molecules, of up to 25 atoms, were drawn at random and calculated again from other starts, with twice the search. Of 63 main-group ones, 59 kept their ionisation energies and adiabatic affinity within 0.05 eV (about 0.5% of an ionisation energy), and in 1 a value changed by over 0.2 eV or only one search found the ion. Of 57 with a transition metal, 54 kept their ionisation energies and adiabatic affinity within 0.05 eV (about 0.5% of an ionisation energy), and in none a value changed by over 0.2 eV or only one search found the ion.", "check_in_a_second_code": "Psi4 1.11 repeated ωB97M-V's single points for 56 small molecules drawn at random, from its own first guess and with no search for the electronic state. Of 99 adiabatic ionisation energies and affinities, 88 agree within 0.02 eV (about 0.2% of an ionisation energy, or 1% of an affinity), and 9 differ by over 0.1 eV. In 8 of those Psi4's total energies are the higher, as they would be if it stopped in a higher state. The median difference is 0.3 meV. ", "ionisation": {"vertical_ionisation_energy": {"eV": {"ωB97M-V": 8.94, "PBE0-D3(BJ)": 8.32, "r²SCAN-D4": 7.96, "B2GP-PLYP-D3(BJ)": 8.68}, "agreement": "They agree on its sign, and span 0.98 eV (11% of ωB97M-V's).", "of_which_eV": {"spin–orbit": 0.0}}, "adiabatic_ionisation_energy": {"eV": {"ωB97M-V": 8.13, "PBE0-D3(BJ)": 7.96, "r²SCAN-D4": 7.85, "B2GP-PLYP-D3(BJ)": 8.06}, "agreement": "They agree on its sign, and span 0.28 eV (3% of ωB97M-V's).", "of_which_eV": {"zero-point": -0.04, "spin–orbit": 0.0}}, "the_ion's_relaxation_from_the_neutral's_structure_in_ωB97M-V_eV": -0.78, "the_orbital_that_is_emptied_in_ωB97M-V": {"percent_on": {"C 2p": 69, "O 2p": 14, "C 2s": 6, "H 1s": 5}, "rms_radius_Å": 2.8, "without_that_electron_it_is_a": "doublet"}}, "attachment": {"notes": ["At the neutral's structure, [(AlMe2(OiPr))2]⁻ isn't bound in these calculations, so no vertical affinity is given.", "No form of [(AlMe2(OiPr))2]⁻ was found that holds its electron and lies less than 1 eV above [AlMe2(OiPr)]2, in ωB97X-D3(BJ) and without zero-point energy."]}, "breaking": {"a_threshold_is": "The least energy that an electron has to bring, for two parts at rest in their lowest forms. An ion can appear later than that, since no barrier or rate of breaking is calculated, and attachment happens only at the molecule's resonances, which aren't calculated either. A negative threshold means that the step gives out energy. To break a bond into neutrals or an ion pair, an electron usually has to excite the molecule first, which can take several eV more than the energy given. Only the breaks that are listed were calculated, and another, such as one within a ligand or the loss of H2 or HX, may need less.", "breaks": [{"parts": [{"species": "AlMe2(OiPr)", "name": "isopropoxodimethylaluminium (DMAI)", "spins": {"AlMe2(OiPr)": "singlet", "AlMe2(OiPr)⁺": "doublet", "AlMe2(OiPr)⁻": "doublet"}, "in_ωB97M-V_eV": {"adiabatic ionisation energy": 8.96, "adiabatic electron affinity": -0.18}}], "thresholds": [{"bond dissociation energy at 0 K": "[AlMe2(OiPr)]2 → AlMe2(OiPr) + AlMe2(OiPr)", "eV": {"ωB97M-V": 2.6, "PBE0-D3(BJ)": 2.59, "r²SCAN-D4": 2.61, "B2GP-PLYP-D3(BJ)": 2.64}, "agreement": "They agree on its sign, and span 0.05 eV (2% of ωB97M-V's).", "of_which_eV": {"zero-point": -0.11, "spin–orbit": 0.0}}, {"dissociative ionisation": "e⁻ + [AlMe2(OiPr)]2 → AlMe2(OiPr)⁺ + AlMe2(OiPr) + 2 e⁻", "eV": {"ωB97M-V": 11.56, "PBE0-D3(BJ)": 11.36, "r²SCAN-D4": 11.24, "B2GP-PLYP-D3(BJ)": 11.53}, "agreement": "They agree on its sign, and span 0.32 eV (3% of ωB97M-V's).", "of_which_eV": {"zero-point": -0.15, "spin–orbit": 0.0}, "dissociation_energy_of_[(AlMe2(OiPr))2]⁺_into_these_in_ωB97M-V_eV": 3.44}, {"dissociative attachment": "e⁻ + [AlMe2(OiPr)]2 → AlMe2(OiPr)⁻ + AlMe2(OiPr)", "eV": {"ωB97M-V": 2.79, "PBE0-D3(BJ)": 2.57, "r²SCAN-D4": 2.52, "B2GP-PLYP-D3(BJ)": 2.76}, "agreement": "They agree on its sign, and span 0.27 eV (10% of ωB97M-V's).", "of_which_eV": {"zero-point": -0.16, "spin–orbit": 0.0}}, {"ion pair": "e⁻ + [AlMe2(OiPr)]2 → AlMe2(OiPr)⁺ + AlMe2(OiPr)⁻ + e⁻", "eV": {"ωB97M-V": 11.75, "PBE0-D3(BJ)": 11.34, "r²SCAN-D4": 11.15, "B2GP-PLYP-D3(BJ)": 11.64}, "agreement": "They agree on its sign, and span 0.60 eV (5% of ωB97M-V's).", "of_which_eV": {"zero-point": -0.2, "spin–orbit": 0.0}}]}]}, "structures": [{"species": "[AlMe2(OiPr)]2", "spin": "singlet", "in_ωB97X-D3(BJ)": {"parts": [{"part": "Al", "count": 1, "Hirshfeld_charge_e": 0.48}, {"part": "Al", "count": 1, "distances_Å": {"Al–Al": 2.8}, "Hirshfeld_charge_e": 0.47}, {"part": "Me", "count": 2, "distances_Å": {"Al–C": [1.959, 4.049]}, "Hirshfeld_charge_e": -0.22}, {"part": "Me", "count": 2, "distances_Å": {"Al–C": [1.957, 4.21]}, "Hirshfeld_charge_e": -0.22}, {"part": "OiPr", "count": 2, "distances_Å": {"Al–O": [1.851, 1.854]}, "Hirshfeld_charge_e": -0.03}], "zero_point_energy_eV": 9.377, "atoms_Å": "Al 0.000 0.000 0.000; C -1.566 0.445 -1.089; H -1.895 -0.426 -1.685; H -2.439 0.757 -0.490; H -1.351 1.257 -1.806; C -0.152 -1.192 1.544; H -0.448 -2.214 1.249; H -0.917 -0.840 2.258; H 0.798 -1.274 2.099; C 1.803 3.608 1.181; C 0.600 2.790 0.731; C -0.443 2.634 1.829; O 1.047 1.491 0.327; H 2.298 3.119 2.034; H 2.537 3.712 0.366; H 1.492 4.620 1.484; H 0.136 3.276 -0.146; H -0.007 2.120 2.699; H -1.306 2.049 1.473; H -0.816 3.618 2.152; Al 2.420 1.116 -0.860; C 4.135 0.788 0.023; H 4.624 1.730 0.328; H 4.851 0.266 -0.637; H 4.019 0.172 0.931; C 2.293 2.291 -2.423; H 2.590 3.331 -2.200; H 2.947 1.951 -3.245; H 1.264 2.325 -2.822; C 2.498 -1.388 -3.009; C 1.755 -1.674 -1.711; C 2.548 -2.559 -0.758; O 1.437 -0.433 -1.073; H 3.462 -0.895 -2.799; H 1.905 -0.727 -3.659; H 2.707 -2.322 -3.551; H 0.795 -2.165 -1.950; H 3.509 -2.084 -0.505; H 1.987 -2.722 0.174; H 2.751 -3.538 -1.219"}}, {"species": "[(AlMe2(OiPr))2]⁺", "spin": "doublet", "⟨S²⟩_in_ωB97M-V": 0.75, "starts_relaxed": {"by the learned potential": 38, "by DFT": 3}, "in_ωB97X-D3(BJ)": {"parts": [{"part": "Al", "count": 1, "Hirshfeld_charge_e": 0.5, "Hirshfeld_spin": 0.0}, {"part": "Al", "count": 1, "distances_Å": {"Al–Al": 2.76}, "Hirshfeld_charge_e": 0.58, "Hirshfeld_spin": 0.11}, {"part": "Me", "count": 1, "distances_Å": {"Al–C": [1.942, 4.006]}, "Hirshfeld_charge_e": -0.18, "Hirshfeld_spin": 0.0}, {"part": "Me", "count": 1, "distances_Å": {"Al–C": [1.94, 4.021]}, "Hirshfeld_charge_e": -0.17, "Hirshfeld_spin": 0.0}, {"part": "OiPr", "count": 2, "distances_Å": {"Al–O": [1.758, 1.905]}, "Hirshfeld_charge_e": 0.04, "Hirshfeld_spin": 0.02}, {"part": "Me", "count": 1, "distances_Å": {"Al–C": [1.93, 4.566]}, "Hirshfeld_charge_e": -0.07, "Hirshfeld_spin": 0.1}, {"part": "Me", "count": 1, "distances_Å": {"Al–C": [2.282, 4.085]}, "Hirshfeld_charge_e": 0.24, "Hirshfeld_spin": 0.74}], "zero_point_energy_eV": 9.337, "atoms_Å": "Al 0.000 0.000 0.000; C -1.276 0.478 -1.384; H -1.865 -0.392 -1.719; H -2.004 1.222 -1.017; H -0.803 0.910 -2.283; C -0.331 -1.026 1.613; H -0.805 -1.999 1.400; H -1.019 -0.493 2.292; H 0.591 -1.232 2.183; C 1.139 3.946 0.679; C 0.664 2.641 1.294; C 1.227 2.374 2.679; O 1.037 1.544 0.413; H 2.242 3.972 0.623; H 0.719 4.084 -0.328; H 0.823 4.797 1.299; H -0.438 2.631 1.327; H 2.330 2.375 2.658; H 0.880 1.404 3.063; H 0.902 3.158 3.380; Al 2.547 1.016 -0.315; C 4.365 1.315 0.259; H 4.527 2.372 0.523; H 5.105 1.032 -0.504; H 4.546 0.704 1.161; C 2.599 2.175 -2.280; H 2.856 3.178 -1.922; H 3.366 1.623 -2.832; H 1.545 1.953 -2.489; C 0.873 -2.434 -1.876; C 2.095 -1.759 -1.279; C 3.221 -1.556 -2.277; O 1.693 -0.462 -0.750; H 0.467 -1.843 -2.711; H 0.084 -2.572 -1.119; H 1.141 -3.432 -2.253; H 2.458 -2.343 -0.418; H 2.871 -0.975 -3.146; H 4.081 -1.042 -1.815; H 3.583 -2.527 -2.645"}}], "run_times": ["ωB97X-D3(BJ) relaxations of a neutral species, with its vibrations, and its single points in four functionals and with spin–orbit coupling, and its ions at that structure, its Hartree–Fock orbitals and its dipole in small fields, in PySCF (40 atoms): 3,316 s on 16 vCPUs (AMD EPYC).", "search over the ions' shapes, conformers and spins, with the learned potential OrbMol-v2, 2 runs (20 to 40 atoms): 112 to 560 s each on 4 vCPUs (AMD EPYC).", "ωB97X-D3(BJ) relaxations of a cation, with its vibrations, and its single points in four functionals and with spin–orbit coupling, in PySCF (40 atoms): 7,922 s on 16 vCPUs (AMD EPYC).", "ωB97X-D3(BJ) relaxations of an anion, in PySCF (40 atoms): 4,411 s on 16 vCPUs (AMD EPYC).", "ωB97X-D3(BJ) relaxations of a neutral species, with its vibrations, and its single points in four functionals and with spin–orbit coupling, and its ions at that structure, its Hartree–Fock orbitals and its dipole in small fields, in PySCF (20 atoms): 692 s on 8 vCPUs (AMD EPYC).", "ωB97X-D3(BJ) relaxations of a cation, with its vibrations, and its single points in four functionals and with spin–orbit coupling, in PySCF (20 atoms): 1,242 s on 8 vCPUs (Intel Xeon).", "ωB97X-D3(BJ) relaxations of an anion, with its vibrations, and its single points in four functionals and with spin–orbit coupling, in PySCF (20 atoms): 1,106 s on 8 vCPUs (AMD EPYC)."]}